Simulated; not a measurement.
{"formula": "ZrTiN2", "space_group": "R-3m", "property": "phonon spectrum", "method": {"name": "harmonic phonons by finite displacements in r²SCAN", "program": "The DFT code for the forces and phonopy 4.13 for the interpolation, with our own scripts for the force constants and sums", "known_error": "In our tests on crystals that r²SCAN makes metals without moments, the entropy at 298 K was typically 2% from the measured one and at worst 13% too low (13 crystals), the highest optical frequency at Γ, without any longitudinal shift, typically 4% and at worst 14% (14), and the zone's boundary wasn't tested."}, "notes": ["The force constants are from frozen waves at 8 distinct wavevectors, on a superlattice that is at least 12 Å across.", "The electrons are smeared by 0.15 eV, which weakens any anomaly that comes from the Fermi surface.", "The sums over the modes are given whether or not the crystal survives to each temperature, and leave out anharmonicity, thermal expansion and the electrons' part.", "The k-points can move a metal's low modes far: in our tests a denser mesh raised one by half in one metal, and made a large imaginary one real in another.", "An instability that the Fermi surface causes between the calculated wavevectors could be missed, as could a weak one to a uniform strain.", "The Debye temperature is that of a Debye spectrum with the same mean frequency, and can lie far from the usual one, which rests on the sound waves.", "The dispersion's lines are in the reciprocal axes of the conventional cell, and run from Γ up to the wave that doubles the primitive cell. A point with * is interpolated, which is least sure for the lowest branches, and can make a real mode imaginary.", "Wavevectors q are in the reciprocal axes of the conventional cell."], "caution": "The crystal's structure or ground state is in some doubt; see the notes after the results.", "structure": {"cell": {"a": 3.129, "c": 15.261}, "sites": [["Zr", "3a", 0, 0, 0], ["Ti", "3b", 0, 0, 0.5], ["N", "6c", 0, 0, 0.2445]], "relaxed_in": "r²SCAN", "starting_structure": "a calculated one from the Materials Project"}, "values": {"has_imaginary_modes": false, "highest_frequency_cm-1": 557, "optical_frequencies_at_gamma_cm-1": [171, 171, 226, 493, 493, 493, 511, 511, 537], "frequencies_at_zone_boundary_cm-1": {"q = (0, 0, 3/2)": [129, 129, 165, 165, 208, 280, 468, 508, 508, 512, 512, 553], "q = (0, 1/2, 1)": [148, 167, 221, 229, 245, 265, 498, 506, 506, 510, 516, 540], "q = (1/2, 0, 1/2)": [171, 196, 205, 209, 247, 260, 476, 491, 492, 530, 539, 540]}, "dispersion_cm-1": {"(ζ, 0, 0)": {"ζ = 0": [0, 0, 0, 171, 171, 226, 493, 493, 493, 511, 511, 537], "ζ = 3/8*": [153, 179, 203, 238, 239, 256, 478, 489, 493, 517, 536, 543], "ζ = 3/4": [140, 157, 176, 191, 233, 243, 465, 482, 489, 513, 514, 553], "ζ = 9/8*": [112, 124, 162, 189, 204, 264, 476, 490, 503, 513, 515, 553], "ζ = 3/2": [148, 167, 221, 229, 245, 265, 498, 506, 506, 510, 516, 540]}, "(ζ, ζ, 0)": {"ζ = 0": [0, 0, 0, 171, 171, 226, 493, 493, 493, 511, 511, 537], "ζ = 1/6*": [132, 150, 196, 215, 235, 257, 470, 492, 506, 510, 512, 546], "ζ = 1/4": [131, 163, 222, 223, 247, 254, 460, 492, 500, 502, 518, 543], "ζ = 1/3*": [141, 196, 218, 232, 233, 249, 467, 495, 497, 519, 525, 537], "ζ = 1/2": [148, 167, 221, 229, 245, 265, 498, 506, 506, 510, 516, 540]}, "(0, 0, ζ)": {"ζ = 0": [0, 0, 0, 171, 171, 226, 493, 493, 493, 511, 511, 537], "ζ = 3/8*": [39, 39, 72, 172, 172, 234, 488, 495, 495, 511, 511, 542], "ζ = 3/4*": [77, 77, 138, 174, 174, 255, 479, 502, 502, 511, 511, 550], "ζ = 9/8*": [112, 112, 170, 170, 188, 273, 471, 507, 507, 511, 511, 553], "ζ = 3/2": [129, 129, 165, 165, 208, 280, 468, 508, 508, 512, 512, 553]}}, "density_of_states": {"bin_width_cm-1": 40, "percent_of_modes": [0, 0, 1, 9, 12, 14, 13, 0, 0, 0, 0, 5, 30, 15]}, "mean_frequency_cm-1": 355, "mean_frequency_by_element_cm-1": {"Zr": 202, "Ti": 223, "N": 497}, "debye_temperature_of_the_mean_frequency_K": 680, "widest_gap_cm-1": 180, "branch_groups": [{"branches": 6, "range_cm-1": [0, 280], "kinetic_energy_percent": {"Ti": 49, "Zr": 48}}, {"branches": 6, "range_cm-1": [460, 557], "kinetic_energy_percent": {"N": 96}}], "zero_point_energy_meV_per_atom": 65.9, "vibrational_free_energy_meV_per_atom": {"50 K": 66, "100 K": 65, "200 K": 58, "298 K": 43, "600 K": -38, "1000 K": -201}, "vibrational_entropy_J_per_K_mol_atoms": {"50 K": 0.5, "100 K": 3.3, "200 K": 10.9, "298 K": 17.7, "600 K": 32.8, "1000 K": 45.0}, "isochoric_heat_capacity_J_per_K_mol_atoms": {"50 K": 1.7, "100 K": 7.0, "200 K": 15.0, "298 K": 19.2, "600 K": 23.3, "1000 K": 24.3}, "isochoric_specific_heat_at_298_K_J_per_g_K": 0.46, "mean_on_site_force_constant_N_per_m": {"Zr": 253, "Ti": 149, "N": 207}, "rms_displacement_along_one_axis_at_298_K_Å": {"Zr": 0.054, "Ti": 0.063, "N": 0.06}, "rms_displacement_along_one_axis_at_0_K_Å": {"Zr": 0.032, "Ti": 0.041, "N": 0.051}, "rms_displacement_by_axis_at_298_K_Å": {"Zr": {"c": 0.056, "perpendicular to c": 0.052}, "Ti": {"c": 0.06, "perpendicular to c": 0.065}, "N": {"c": 0.06, "perpendicular to c": 0.061}}}, "ground_state": {"method": "r²SCAN", "program": "dft", "energy_above_hull_meV_per_atom": 60, "magnetic_order": "none"}, "notes_on_the_results": {"notes": ["The zone's boundary is listed only where a wave doubles the cell. The softest mode there has 94% of its kinetic energy on Zr, and moves the atoms mostly perpendicular to c. Zr moves furthest.", "The remaining notes are on the crystal's structure and ground state.", "Learned potentials relaxed some other structures of this formula and put them higher, and DFT didn't calculate them, so one may still be lower."]}, "run_times": {"this_property": ["r²SCAN single point (4 atoms, 4,000 k-points): 20 s on 4 vCPUs (AMD EPYC).", "r²SCAN single point, 33 runs: from 17 s (4 atoms, 4,000 k-points) to 71 s (16 atoms, 1,000 k-points) on 16 vCPUs (AMD EPYC), summing to 24 min.", "phonopy, phonon spectrum and thermal properties from given force constants (4 atoms): 2 s on 4 vCPUs (AMD EPYC).", "phonopy, phonon density of states from given force constants (4 atoms): 2 s on 4 vCPUs (AMD EPYC).", "phonopy, phonon dispersion from given force constants (4 atoms): 1 s on 4 vCPUs (AMD EPYC).", "Together these used 6.3 vCPU-hours."]}}